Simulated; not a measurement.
{"formula": "Ag2CdSiS4", "space_group": "Pmn2_1", "property": "phonon spectrum", "method": {"name": "harmonic phonons by finite displacements in r²SCAN", "program": "The DFT code for the forces and phonopy 4.13 for the interpolation, with our own scripts for the force constants and sums", "known_error": "In our tests of r²SCAN on insulators without moments, the highest optical frequency at Γ, without any longitudinal shift, was typically 1.3% from the measured one (91 crystals) and the entropy at 298 K 1.2% (62), with nine in ten within about 6 and 4%, but one soft polar mode was 30% too low."}, "notes": ["The force constants are from frozen waves at 8 distinct wavevectors, on a superlattice that is at least 13 Å across.", "The LO–TO splitting is from Born charges and ε∞ found by perturbation theory with r²SCAN.", "The optical frequencies at Γ are without the shift of the longitudinal modes.", "The sums over the modes are given whether or not the crystal survives to each temperature, and leave out anharmonicity and thermal expansion.", "An instability between the calculated wavevectors could be missed, as could a weak one to a uniform strain.", "The Debye temperature is that of a Debye spectrum with the same mean frequency, and can lie far from the usual one, which rests on the sound waves.", "The dispersion's lines are in the reciprocal axes of the conventional cell, and run from Γ up to the wave that doubles the primitive cell. A point with * is interpolated, which is least sure for the lowest branches, and can make a real mode imaginary. At ζ = 0 the longitudinal modes have their shift for that direction.", "Wavevectors q are in the reciprocal axes of the conventional cell.", "The remaining notes are on the crystal's structure and ground state.", "r²SCAN puts Cu's and Ag's filled d levels too high, so such a compound's gap is typically 0.6 to 1.1 eV too narrow, and can close."], "values": {"has_imaginary_modes": false, "highest_frequency_cm-1": 543, "optical_frequencies_at_gamma_cm-1": [32, 37, 38, 45, 45, 48, 48, 53, 63, 71, 73, 73, 77, 86, 92, 139, 149, 159, 169, 174, 179, 189, 218, 221, 223, 225, 232, 247, 254, 266, 271, 276, 276, 285, 286, 293, 299, 391, 393, 479, 491, 493, 502, 510, 520], "highest_longitudinal_frequency_at_gamma_cm-1": 542, "frequencies_at_zone_boundary_cm-1": {"q = (0, 1/2, 0)": [27, 29, 29, 36, 41, 42, 43, 43, 44, 46, 65, 66, 70, 72, 75, 80, 84, 92, 151, 160, 171, 173, 174, 178, 184, 209, 219, 219, 226, 234, 251, 255, 257, 270, 273, 276, 288, 290, 294, 297, 391, 392, 480, 494, 498, 501, 505, 543], "q = (1/2, 1/2, 0)": [30, 30, 30, 30, 39, 39, 48, 48, 59, 59, 64, 64, 71, 71, 84, 84, 95, 95, 157, 157, 170, 170, 177, 177, 205, 205, 218, 218, 230, 230, 250, 250, 264, 264, 278, 278, 287, 287, 294, 294, 390, 390, 489, 489, 497, 497, 522, 522], "q = (1/2, 0, 1/2)": [30, 30, 37, 37, 42, 42, 46, 46, 49, 49, 63, 63, 74, 74, 80, 80, 101, 101, 163, 163, 170, 170, 179, 179, 209, 209, 221, 221, 234, 234, 249, 249, 260, 260, 277, 277, 284, 284, 294, 294, 391, 391, 494, 494, 501, 501, 521, 521], "q = (0, 1/2, 1/2)": [31, 31, 37, 37, 40, 40, 43, 43, 44, 44, 64, 64, 65, 65, 75, 75, 102, 102, 167, 167, 167, 167, 180, 180, 205, 205, 224, 224, 232, 232, 243, 243, 269, 269, 271, 271, 285, 285, 291, 291, 392, 392, 488, 488, 508, 508, 523, 523], "q = (1/2, 1/2, 1/2)": [31, 31, 34, 34, 42, 42, 45, 45, 49, 49, 66, 66, 74, 74, 78, 78, 106, 106, 166, 166, 175, 175, 179, 179, 213, 213, 219, 219, 232, 232, 248, 248, 260, 260, 273, 273, 286, 286, 290, 290, 390, 390, 498, 498, 500, 500, 518, 518], "q = (0, 0, 1/2)": [31, 31, 34, 34, 40, 40, 41, 41, 46, 46, 57, 57, 69, 69, 77, 77, 97, 97, 155, 155, 166, 166, 180, 180, 205, 205, 222, 222, 234, 234, 251, 251, 268, 268, 271, 271, 284, 284, 294, 294, 393, 393, 486, 486, 510, 510, 524, 524], "q = (1/2, 0, 0)": [34, 34, 36, 36, 40, 40, 44, 44, 51, 51, 63, 63, 74, 74, 85, 85, 91, 91, 158, 158, 164, 164, 174, 174, 202, 202, 221, 221, 229, 229, 254, 254, 267, 267, 276, 276, 286, 286, 297, 297, 390, 390, 489, 489, 507, 507, 513, 513]}, "dispersion_cm-1": {"(ζ, 0, 0)": {"ζ = 0": [0, 0, 0, 32, 37, 38, 45, 45, 48, 49, 53, 63, 71, 73, 73, 77, 86, 92, 149, 159, 159, 169, 174, 179, 189, 219, 221, 224, 225, 232, 247, 258, 269, 271, 276, 276, 285, 286, 293, 299, 391, 393, 491, 493, 502, 510, 512, 520], "ζ = 1/4*": [19, 20, 33, 35, 39, 43, 45, 47, 50, 53, 56, 63, 73, 74, 76, 79, 86, 93, 152, 157, 164, 168, 172, 182, 187, 216, 221, 222, 227, 231, 249, 257, 267, 273, 273, 277, 286, 286, 295, 299, 390, 391, 491, 491, 502, 509, 513, 516], "ζ = 1/2": [34, 34, 36, 36, 40, 40, 44, 44, 51, 51, 63, 63, 74, 74, 85, 85, 91, 91, 158, 158, 164, 164, 174, 174, 202, 202, 221, 221, 229, 229, 254, 254, 267, 267, 276, 276, 286, 286, 297, 297, 390, 390, 489, 489, 507, 507, 513, 513]}, "(0, ζ, 0)": {"ζ = 0": [0, 0, 0, 32, 37, 38, 45, 45, 48, 49, 53, 63, 71, 73, 73, 77, 86, 93, 139, 159, 163, 169, 174, 179, 189, 218, 221, 223, 225, 232, 247, 254, 266, 271, 276, 276, 285, 287, 299, 299, 391, 393, 479, 491, 493, 502, 513, 542], "ζ = 1/4*": [18, 19, 31, 38, 41, 42, 44, 45, 47, 49, 51, 64, 67, 73, 74, 78, 85, 93, 145, 161, 165, 173, 173, 179, 185, 214, 220, 222, 225, 233, 247, 256, 262, 270, 274, 276, 287, 288, 296, 298, 391, 393, 479, 492, 494, 503, 509, 543], "ζ = 1/2": [27, 29, 29, 36, 41, 42, 43, 43, 44, 46, 65, 66, 70, 72, 75, 80, 84, 92, 151, 160, 171, 173, 174, 178, 184, 209, 219, 219, 226, 234, 251, 255, 257, 270, 273, 276, 288, 290, 294, 297, 391, 392, 480, 494, 498, 501, 505, 543]}, "(0, 0, ζ)": {"ζ = 0": [0, 0, 0, 32, 38, 38, 45, 45, 48, 48, 53, 63, 71, 73, 73, 77, 87, 92, 139, 149, 169, 170, 179, 179, 189, 218, 221, 223, 227, 232, 247, 254, 266, 273, 276, 276, 286, 289, 293, 300, 391, 393, 479, 491, 501, 510, 520, 527], "ζ = 1/4*": [21, 21, 32, 37, 39, 41, 43, 46, 46, 51, 54, 59, 70, 70, 73, 77, 83, 97, 145, 156, 164, 169, 180, 186, 190, 215, 221, 223, 229, 234, 247, 256, 263, 272, 274, 274, 284, 287, 294, 297, 392, 393, 481, 489, 504, 512, 521, 527], "ζ = 1/2": [31, 31, 34, 34, 40, 40, 41, 41, 46, 46, 57, 57, 69, 69, 77, 77, 97, 97, 155, 155, 166, 166, 180, 180, 205, 205, 222, 222, 234, 234, 251, 251, 268, 268, 271, 271, 284, 284, 294, 294, 393, 393, 486, 486, 510, 510, 524, 524]}}, "density_of_states": {"bin_width_cm-1": 40, "percent_of_modes": [10, 22, 5, 2, 12, 11, 12, 8, 0, 4, 0, 0, 10, 2]}, "mean_frequency_cm-1": 206, "mean_frequency_by_element_cm-1": {"Ag": 68, "Cd": 92, "Si": 382, "S": 259}, "debye_temperature_of_the_mean_frequency_K": 395, "widest_gap_cm-1": 89, "branch_groups": [{"branches": 18, "range_cm-1": [0, 106], "kinetic_energy_percent": {"Ag": 60, "Cd": 27, "S": 11}}, {"branches": 12, "range_cm-1": [139, 235], "kinetic_energy_percent": {"S": 73, "Si": 12}}, {"branches": 10, "range_cm-1": [243, 300], "kinetic_energy_percent": {"S": 90}}, {"branches": 2, "range_cm-1": [389, 393], "kinetic_energy_percent": {"S": 99}}, {"branches": 6, "range_cm-1": [479, 543], "kinetic_energy_percent": {"Si": 62, "S": 37}}], "zero_point_energy_meV_per_atom": 38.3, "vibrational_free_energy_meV_per_atom": {"50 K": 37, "100 K": 31, "200 K": 10, "298 K": -22, "600 K": -159, "1000 K": -400}, "vibrational_entropy_J_per_K_mol_atoms": {"50 K": 6.8, "100 K": 14.5, "200 K": 26.4, "298 K": 34.9, "600 K": 51.3, "1000 K": 63.8}, "isochoric_heat_capacity_J_per_K_mol_atoms": {"50 K": 8.4, "100 K": 14.1, "200 K": 20.0, "298 K": 22.3, "600 K": 24.2, "1000 K": 24.7}, "isochoric_specific_heat_at_298_K_J_per_g_K": 0.368, "mean_on_site_force_constant_N_per_m": {"Ag": 46, "Cd": 86, "Si": 286, "S": 150}, "rms_displacement_along_one_axis_at_298_K_Å": {"Ag": 0.18, "Cd": 0.144, "Si": 0.105, "S": 0.126}, "rms_displacement_along_one_axis_at_0_K_Å": {"Ag": 0.056, "Cd": 0.048, "Si": 0.049, "S": 0.054}, "rms_displacement_by_axis_at_298_K_Å": {"Ag": {"a": 0.206, "b": 0.17, "c": 0.162}, "Cd": {"a": 0.139, "b": 0.148, "c": 0.144}, "Si": {"a": 0.102, "b": 0.107, "c": 0.104}, "S": {"a": 0.13, "b": 0.125, "c": 0.124}}}, "structure": {"cell": {"a": 7.649, "b": 7.043, "c": 6.607}, "sites": [["Ag", "4b", 0.2397, 0.1732, 0], ["Cd", "2a", 0, 0.3631, 0.4813], ["Si", "2a", 0, 0.6766, 0.9833], ["S", "2a", 0, 0.3945, 0.8677], ["S", "2a", 0, 0.6814, 0.3056], ["S", "4b", 0.2263, 0.828, 0.8799]], "relaxed_in": "r²SCAN", "starting_structure": "a calculated one from the Materials Cloud three-dimensional crystals database, as copied in the data set Massive Atomic Diversity"}, "ground_state": {"method": "r²SCAN", "program": "dft", "energy_above_hull_meV_per_atom": 0, "magnetic_order": "none"}, "notes_on_the_results": {"notes": ["The zone's boundary is listed only where a wave doubles the cell. The softest mode there has 56% of its kinetic energy on Ag, 20% on S and 19% on Cd, and moves the atoms mostly along a. Ag moves furthest."]}, "run_times": {"this_property": ["r²SCAN single point (16 atoms, 64 k-points): 35 s on 4 vCPUs (AMD EPYC).", "r²SCAN single point, 118 runs: from 11 s (16 atoms, 64 k-points) to 46 s (32 atoms, 32 k-points) on 16 vCPUs (AMD EPYC), summing to 55 min.", "r²SCAN DFPT permittivity and Born charges with their ground state (16 atoms, 48 k-points, further k-points of its own for the field's response): 63 s on 16 vCPUs (AMD EPYC).", "phonopy, phonon spectrum and thermal properties from given force constants (16 atoms): 3 s on 4 vCPUs (AMD EPYC).", "phonopy, phonon density of states from given force constants (16 atoms): 2 s on 4 vCPUs (AMD EPYC).", "phonopy, phonon dispersion from given force constants (16 atoms): 2 s on 4 vCPUs (AMD EPYC).", "Together these used 15 vCPU-hours."]}}